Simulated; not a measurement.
{"formula": "CsAgSnCl6", "space_group": "P312", "property": "Mössbauer parameters", "of": {"nucleus": "119Sn"}, "method": {"name": "r²SCAN+rVV10", "program": "dft", "known_error": "In our tests its isomer shifts missed 27 measured ones by 0.12 mm/s on average, and its splittings were typically a quarter off, and too large for tin(II)."}, "notes": ["The parameters are for atoms at rest. Velocities are for the γ ray of 23.87 keV. The splitting has the sign of eQVzz, for the excited level's tabulated quadrupole moment Q of −132 mb (Stone, IAEA, INDC(NDS)-0833, 2021).", "The isomer shift is against CaSnO₃ or SnO₂, from the density at the nucleus by a straight line that is fitted to the measured shifts of 27 sites. How well it ranks similar crystals hasn't been tested.", "Spin–orbit coupling is left out, which can move the gradients at and beside Sn. In our tests it moved some heavy elements' by next to nothing, and Bi's in Bi₂Se₃ by over half.", "The remaining notes are on the crystal's structure and ground state.", "r²SCAN+rVV10 puts Cu's and Ag's filled d levels too high, so such a compound's gap is typically 1 to 2 eV too narrow, and can close."], "structure": {"cell": {"a": 6.766, "c": 7.59}, "sites": [["Cs", "1a", 0, 0, 0], ["Ag", "1d", "1/3", "2/3", 0.5], ["Sn", "1f", "2/3", "1/3", 0.5], ["Cl", "6l", 0.3798, 0.0313, 0.6882]], "relaxed_in": "r²SCAN+rVV10", "starting_structure": "a calculated one from the Alexandria database"}, "values": {"sites": {"Sn": {"isomer_shift_mm_per_s": 0.69, "quadrupole_splitting_mm_per_s": 0.03, "Vzz_1e21_V_per_m2": -0.34, "asymmetry": 0, "Vzz_axis": "along c"}}}, "ground_state": {"method": "r²SCAN+rVV10", "program": "dft", "energy_above_hull_meV_per_atom": 63, "magnetic_order": "none"}, "notes_on_the_results": {"notes": ["By Löwdin's projections, Sn's valence shell holds 1.06 s and 1.75 p electrons, of which the p orbital along the axis of Vzz holds 0.58 electrons, and the two across it 0.59 each on average. These counts move charge from anions to cations, so they compare only between sites with like neighbours, and to about 0.03 electron. In our tests an imbalance of under 0.2 electron followed the gradient poorly. In a few test crystals an s electron was worth about +3.6 mm/s of shift, and a p electron −0.4."]}, "run_times": {"this_property": ["r²SCAN+rVV10 single point with electric field gradients (9 atoms, 150 k-points): 26 s on 4 vCPUs (Intel Xeon).", "r²SCAN+rVV10 single point (9 atoms, 150 k-points): 35 s on 4 vCPUs (Intel Xeon).", "Together these used 4.1 vCPU-minutes."]}}